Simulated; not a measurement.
{"material": "amorphous P₀.₇Al₀.₃O₂.₂ on GaN", "family": "amorphous insulators on GaN and silicon carbide", "design": {"channel": "GaN", "host": "P", "guest": "Al", "share": 0.3, "nitrogen": 0}, "what": "one cell of amorphous P₀.₇Al₀.₃O₂.₂", "formula": "Al11O79P25", "method": "Quenched from the melt with the learned potential PET-MAD, which also gave the vibrations, and relaxed with its cell in r²SCAN (our DFT code). The gap with vibrations is from one snapshot, so its difference from the gap at rest is noisy. A gap is at Γ. It passes over one filled level for every 20 anions, and up to as many empty ones that are spread over fewer than ten atoms. The optical permittivity is from r²SCAN in VASP.", "check_against_measurements": {"summary": "Barriers for holes were compared with 18 photoemission values from three groups, mostly of simple oxides on GaN. A change of insulator within one group's values was 0.63 eV off, against 1.03 eV for predicting no change, but among the metal oxides alone it was hardly better than predicting no change. Barriers for electrons failed the same check (1.6 eV off, no better than no change), and oxynitrides, the interface's own dipole and the other properties are unchecked.", "properties": {"barrier for holes": {"bar": "missed, with an error in a change of 0.63 eV, where 0.5 was allowed and predicting no change gives 1.03", "least_change_taken_as_resolved": "0.65 eV"}}, "failed": {"barrier for electrons": "an error in a change of 1.63 eV, against a bar of 0.50 and 1.60 for predicting no change"}}, "known_limit": "Against 12 measured cases on GaN and SiC, ten of this method's conduction edges were within about 0.8 eV, as often high as low. MgO's was about 3 eV too low, and that of an oxide of Al and Ti 1.5 eV too high. So a change in the barrier for electrons between insulators was no better than predicting none.", "caveats": ["By our own rule, a cell is partly crystallised if its cations' strongest Bragg peak is over half a perfect crystal's. Glassy ones have 0.15 to 0.4 of it, and some lie between.", "The hybrid's gaps of these glasses can miss those of real films by about 2 eV either way. Silica's is 9.9 eV against a measured 8.9 (Afanas'ev and Stesmans, 2000), and MgO's barriers on GaN are 2.3 eV for holes and 0.1 for electrons, against a measured 1.2 and 2.8 (Supardan and colleagues, 2019)."], "quench_ps": 13.8, "partly_crystallised": false, "density_g_cm3": 2.073, "optical_permittivity_zz": 2.02, "gap_ev": {"r2scan": 4.585, "hse06": 5.738, "dielectric_dependent_pbe0": 9.175, "dielectric_dependent_pbe0_with_vibrations": 8.541}, "cations": {"Al": {"anions_around": 4.273, "median_bond_angstrom": 1.767}, "P": {"anions_around": 4.0, "median_bond_angstrom": 1.538}}, "largest_force_left_ev_angstrom": 0.039, "structure_from_learned_potential": {"lattice_angstrom": [[12.39, 0.0, 0.0], [0.0, 12.39, 0.0], [0.0, 0.0, 12.39]], "sites_fractional": [["O", 0.7706, 0.5142, 0.9466], ["Al", 0.2829, 0.2035, 0.0231], ["Al", 0.9839, 0.8688, 0.9832], ["Al", 0.1833, 0.7112, 0.4841], ["P", 0.7781, 0.4064, 0.8752], ["O", 0.9915, 0.2286, 0.9613], ["O", 0.3724, 0.1938, 0.5844], ["O", 0.6662, 0.0649, 0.7202], ["P", 0.5702, 0.6534, 0.7181], ["O", 0.2841, 0.7936, 0.1017], ["O", 0.1055, 0.8192, 0.0222], ["O", 0.7864, 0.3128, 0.9551], ["P", 0.6004, 0.762, 0.5135], ["O", 0.6728, 0.984, 0.306], ["O", 0.8665, 0.9997, 0.2438], ["O", 0.1563, 0.6053, 0.5731], ["O", 0.5734, 0.1897, 0.5916], ["O", 0.876, 0.4188, 0.8059], ["O", 0.5187, 0.7531, 0.4139], ["Al", 0.5426, 0.3899, 0.7695], ["O", 0.0667, 0.972, 0.6753], ["P", 0.4846, 0.6282, 0.0492], ["Al", 0.7717, 0.9876, 0.7766], ["P", 0.4748, 0.2722, 0.5568], ["O", 0.9378, 0.6954, 0.2194], ["O", 0.615, 0.8693, 0.5588], ["O", 0.436, 0.5068, 0.055], ["O", 0.5144, 0.7414, 0.7788], ["O", 0.1112, 0.4419, 0.0703], ["Al", 0.0135, 0.4286, 0.769], ["O", 0.7601, 0.8202, 0.2228], ["P", 0.7548, 0.9365, 0.2225], ["P", 0.8047, 0.7375, 0.7262], ["O", 0.8908, 0.0553, 0.7491], ["O", 0.8401, 0.8598, 0.4592], ["O", 0.3957, 0.871, 0.5153], ["O", 0.8449, 0.7149, 0.6068], ["P", 0.4431, 0.004, 0.0011], ["O", 0.7457, 0.9921, 0.9167], ["P", 0.703, 0.5401, 0.0533], ["O", 0.5487, 0.6739, 0.5915], ["P", 0.8948, 0.6731, 0.1097], ["O", 0.2895, 0.4699, 0.9194], ["P", 0.3873, 0.4214, 0.9736], ["P", 0.0983, 0.4974, 0.5436], ["O", 0.2863, 0.1429, 0.7662], ["O", 0.2254, 0.1762, 0.1538], ["O", 0.7657, 0.854, 0.7335], ["O", 0.2592, 0.7823, 0.8976], ["P", 0.0105, 0.4735, 0.1315], ["P", 0.1696, 0.0653, 0.1472], ["O", 0.5676, 0.0366, 0.994], ["O", 0.0773, 0.5115, 0.8549], ["O", 0.6799, 0.3997, 0.8051], ["O", 0.9418, 0.9829, 0.0585], ["O", 0.9818, 0.916, 0.8533], ["P", 0.3493, 0.1076, 0.6751], ["O", 0.6774, 0.4484, 0.121], ["O", 0.0481, 0.0806, 0.2013], ["O", 0.4314, 0.6845, 0.9555], ["O", 0.298, 0.01, 0.6091], ["O", 0.8754, 0.1627, 0.13], ["O", 0.8845, 0.6582, 0.4202], ["O", 0.9595, 0.5729, 0.0619], ["O", 0.8809, 0.6968, 0.8054], ["O", 0.0281, 0.5118, 0.2442], ["O", 0.5361, 0.5401, 0.7391], ["O", 0.0713, 0.097, 0.8351], ["P", 0.3981, 0.7917, 0.4144], ["P", 0.6657, 0.9516, 0.0008], ["P", 0.0046, 0.0059, 0.7693], ["O", 0.468, 0.0642, 0.7057], ["O", 0.7468, 0.1509, 0.403], ["O", 0.7741, 0.63, 0.1108], ["O", 0.48, 0.3604, 0.6418], ["O", 0.2076, 0.8298, 0.5663], ["O", 0.9268, 0.3836, 0.1249], ["Al", 0.326, 0.8923, 0.188], ["P", 0.2108, 0.7586, 0.0085], ["P", 0.5729, 0.14, 0.7092], ["O", 0.3805, 0.8551, 0.3134], ["O", 0.1635, 0.0325, 0.0324], ["O", 0.7173, 0.9919, 0.1131], ["O", 0.6325, 0.8388, 0.9995], ["O", 0.6058, 0.6035, 0.0024], ["O", 0.6956, 0.6633, 0.73], ["O", 0.4869, 0.6753, 0.1568], ["O", 0.35, 0.844, 0.7156], ["O", 0.1031, 0.7139, 0.3746], ["O", 0.0295, 0.5161, 0.4432], ["O", 0.18, 0.4095, 0.5229], ["O", 0.8972, 0.7646, 0.0298], ["P", 0.8273, 0.745, 0.4813], ["Al", 0.3974, 0.7912, 0.8561], ["Al", 0.0027, 0.6233, 0.3406], ["P", 0.3069, 0.8824, 0.6108], ["O", 0.021, 0.467, 0.6355], ["O", 0.358, 0.3236, 0.0413], ["O", 0.4789, 0.2956, 0.4428], ["O", 0.4707, 0.3944, 0.8895], ["O", 0.7011, 0.7047, 0.4661], ["O", 0.1895, 0.6391, 0.0232], ["O", 0.4259, 0.9625, 0.1157], ["P", 0.9339, 0.0583, 0.1523], ["Al", 0.8901, 0.2748, 0.0442], ["O", 0.2231, 0.9843, 0.2239], ["O", 0.186, 0.2375, 0.927], ["Al", 0.1628, 0.518, 0.9586], ["O", 0.5597, 0.2297, 0.7878], ["P", 0.6564, 0.076, 0.4025], ["P", 0.0777, 0.216, 0.8744], ["O", 0.0576, 0.2912, 0.7805], ["O", 0.3226, 0.7002, 0.4355], ["O", 0.3831, 0.1086, 0.9837], ["O", 0.4259, 0.9209, 0.9138]]}, "structure_after_r2scan": {"lattice_angstrom": [[12.665, -0.158, -0.352], [-0.158, 12.113, 0.132], [-0.352, 0.132, 12.205]], "sites_fractional": [["O", 0.7545, 0.5164, 0.9305], ["Al", 0.282, 0.2033, 0.0025], ["Al", 0.0039, 0.8883, 0.0044], ["Al", 0.1955, 0.6847, 0.4692], ["P", 0.7804, 0.4142, 0.8569], ["O", 0.9992, 0.2112, 0.962], ["O", 0.3697, 0.1967, 0.5603], ["O", 0.634, 0.0579, 0.7499], ["P", 0.5751, 0.6634, 0.7321], ["O", 0.2479, 0.7861, 0.1062], ["O", 0.0937, 0.7885, 0.9691], ["O", 0.8033, 0.3168, 0.9359], ["P", 0.6153, 0.7577, 0.5003], ["O", 0.708, 0.9911, 0.3619], ["O", 0.8749, 0.0235, 0.272], ["O", 0.1517, 0.5778, 0.5484], ["O", 0.5641, 0.1881, 0.5997], ["O", 0.8731, 0.4511, 0.7937], ["O", 0.5286, 0.7457, 0.407], ["Al", 0.5425, 0.3883, 0.7679], ["O", 0.9819, 0.9599, 0.6728], ["P", 0.4877, 0.6304, 0.0494], ["Al", 0.7502, 0.0077, 0.8155], ["P", 0.4759, 0.2762, 0.549], ["O", 0.9282, 0.6438, 0.2301], ["O", 0.6357, 0.8829, 0.5221], ["O", 0.4302, 0.51, 0.0521], ["O", 0.5172, 0.7552, 0.7769], ["O", 0.106, 0.4408, 0.0078], ["Al", 0.0026, 0.4441, 0.7391], ["O", 0.7789, 0.8314, 0.2586], ["P", 0.7684, 0.9499, 0.2571], ["P", 0.7952, 0.7569, 0.7667], ["O", 0.8603, 0.0822, 0.7765], ["O", 0.8289, 0.8854, 0.4922], ["O", 0.4112, 0.8538, 0.516], ["O", 0.8276, 0.7396, 0.6408], ["P", 0.4396, 0.0044, 0.0027], ["O", 0.7301, 0.0188, 0.9564], ["P", 0.7069, 0.5407, 0.0447], ["O", 0.5735, 0.6954, 0.5981], ["P", 0.9036, 0.6668, 0.1102], ["O", 0.3004, 0.4639, 0.8895], ["P", 0.3927, 0.4237, 0.962], ["P", 0.0819, 0.4699, 0.5185], ["O", 0.258, 0.1401, 0.7238], ["O", 0.2146, 0.1555, 0.118], ["O", 0.7467, 0.8702, 0.7659], ["O", 0.2732, 0.8104, 0.9015], ["P", 0.0338, 0.4783, 0.0929], ["P", 0.1549, 0.05, 0.1474], ["O", 0.5571, 0.0494, 0.033], ["O", 0.0928, 0.5323, 0.7977], ["O", 0.6829, 0.3931, 0.7826], ["O", 0.9215, 0.9838, 0.0823], ["O", 0.9568, 0.9393, 0.8774], ["P", 0.3351, 0.1094, 0.6487], ["O", 0.6984, 0.4475, 0.1202], ["O", 0.0519, 0.0872, 0.21], ["O", 0.4374, 0.6913, 0.9517], ["O", 0.3008, 0.0023, 0.5771], ["O", 0.8815, 0.1776, 0.1368], ["O", 0.9244, 0.7055, 0.4659], ["O", 0.9664, 0.5818, 0.0418], ["O", 0.8758, 0.7194, 0.8457], ["O", 0.0911, 0.5169, 0.1961], ["O", 0.5361, 0.548, 0.7379], ["O", 0.0583, 0.1028, 0.8057], ["P", 0.404, 0.7752, 0.4131], ["P", 0.6567, 0.9691, 0.0397], ["P", 0.964, 0.0147, 0.7753], ["O", 0.4449, 0.0683, 0.7056], ["O", 0.7427, 0.0618, 0.5567], ["O", 0.7823, 0.6409, 0.0832], ["O", 0.4761, 0.3643, 0.6362], ["O", 0.2204, 0.8129, 0.5448], ["O", 0.9501, 0.3881, 0.11], ["Al", 0.3111, 0.8817, 0.187], ["P", 0.207, 0.7555, 0.9891], ["P", 0.5517, 0.1403, 0.7196], ["O", 0.3785, 0.8405, 0.3111], ["O", 0.116, 0.9851, 0.049], ["O", 0.706, 0.0098, 0.1599], ["O", 0.6318, 0.8515, 0.0384], ["O", 0.6033, 0.602, 0.0052], ["O", 0.6957, 0.6699, 0.7637], ["O", 0.492, 0.6766, 0.1586], ["O", 0.3488, 0.8458, 0.7107], ["O", 0.1329, 0.7, 0.3443], ["O", 0.0233, 0.4981, 0.4058], ["O", 0.1465, 0.3708, 0.5209], ["O", 0.9239, 0.7819, 0.0715], ["P", 0.8394, 0.7563, 0.5168], ["Al", 0.4027, 0.8017, 0.8551], ["Al", 0.045, 0.5967, 0.306], ["P", 0.3136, 0.8742, 0.5965], ["O", 0.9906, 0.4647, 0.5995], ["O", 0.3604, 0.3213, 0.0277], ["O", 0.4912, 0.3045, 0.4356], ["O", 0.4864, 0.4056, 0.8941], ["O", 0.72, 0.711, 0.4663], ["O", 0.2147, 0.6311, 0.9869], ["O", 0.4038, 0.9491, 0.1073], ["P", 0.9327, 0.0696, 0.1666], ["Al", 0.9038, 0.2768, 0.0319], ["O", 0.2211, 0.9803, 0.2293], ["O", 0.183, 0.2317, 0.9032], ["Al", 0.1752, 0.5197, 0.9075], ["O", 0.5404, 0.2321, 0.7969], ["P", 0.7341, 0.9674, 0.4879], ["P", 0.0681, 0.2174, 0.8622], ["O", 0.0332, 0.3054, 0.7812], ["O", 0.3398, 0.6748, 0.4389], ["O", 0.3735, 0.1035, 0.9716], ["O", 0.4511, 0.9303, 0.9068]]}, "run_times": ["r²SCAN and HSE06 on the channel's crystal in our DFT code (4 atoms): 11 s on 16 vCPUs (Intel Xeon).", "melt, quench and vibrations of the glass with PET-MAD, 6 runs (115 atoms): 2,138 to 3,183 s each on 4 vCPUs (AMD EPYC).", "r²SCAN relaxation of the glass in our DFT code, 6 runs (115 atoms): 130 to 1,609 s each on 16 vCPUs (AMD EPYC, Intel Xeon).", "levels of the glass in our DFT code, once with HSE06 and twice with dielectric-dependent PBE0, 6 runs (115 atoms): 221 to 770 s each on 16 vCPUs (AMD EPYC, Intel Xeon).", "melt and quench of the insulator on the channel with PET-MAD, 10 runs (292 atoms): 754 to 2,223 s each on 16 vCPUs (AMD EPYC, Intel Xeon).", "r²SCAN relaxation of the stack in our DFT code, 10 runs (382 atoms): 511 to 1,239 s each on 16 vCPUs (AMD EPYC, Intel Xeon)."]}